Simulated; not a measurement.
{"formula": "RhGe", "space_group": "Pnma", "property": "relaxed structure and ground state", "method": {"name": "MS2", "program": "VASP 6.6.1", "in_general": "The crystal is relaxed with density functional theory in VASP, a plane-wave PAW code, using MS2, a meta-GGA functional, with spin. DFT starts from a learned potential's guess (PET-MAD or PET-OMat) where that lies near the starting structure, and from the starting structure too where the guess goes far. A few collinear magnetic orders are tried wherever a moment survives, and the relaxation keeps the starting symmetry unless such an order lowers it. All this is at 0 K, for perfectly ordered crystals, without zero-point energy, spin–orbit coupling, a Hubbard U or long-range dispersion forces. VASP gives the energies, forces and stresses, and our own optimiser moves the atoms and the cell, with the stress corrected for the finite cutoff. In our tests, runs on one structure settled in states up to 0.17 eV per atom apart, and volumes were up to 8% too small."}, "values": {"volume_Å3_per_atom": 14.72, "density_g_per_cm3": 9.9, "formation_energy_eV_per_atom": -0.607, "band_gap_eV": 0.0, "magnetic_order": "none"}, "structure": {"cell": {"a": 5.658, "b": 3.222, "c": 6.46}, "sites": [["Rh", "4c", 0.0033, 0.25, 0.2019], ["Ge", "4c", 0.1905, 0.25, 0.5613]], "relaxed_in": "MS2", "starting_structure": "a measured one from the Crystallography Open Database", "before_relaxation": {"space_group": "Pnma", "cell": {"a": 5.7, "b": 3.25, "c": 6.48}, "sites": [["Rh", "4c", 0.007, 0.25, 0.202], ["Ge", "4c", 0.191, 0.25, 0.564]]}}, "measured": ["Measured at an unlisted temperature: a = 5.700 Å, b = 3.250 Å and c = 6.480 Å (Wyckoff, Crystal Structures, volume 1, 1963; COD 9008941). The relaxed volume is 1.9% smaller. In the measured cell, the relaxed fractional coordinates put every atom within 0.03 Å of its measured place."], "notes_on_the_results": {"notes": ["Relaxed RhGe: space group Pnma, 8 atoms in the primitive cell, 14.72 Å³ per atom, 9.90 g/cm³", "Neighbours: Rh has 6 Ge at 2.45 to 2.55 Å and 4 Rh (2 at 2.90 and 2 at 3.07 Å). Ge has 6 Rh at 2.45 to 2.55 Å and 2 Ge at 2.81 Å.", "Formation energy: −0.607 eV per atom, from fcc Rh (space group Fm-3m) and Ge (space group Fd-3m).", "Magnetism: no moments. No lower state came from starting with parallel spins.", "Band gap (MS2): none, so it is a metal. The density of states at the Fermi level, averaged over about 0.1 eV, is 0.46 per eV per atom."]}, "run_times": {"this_calculation": ["VASP, MS2 single point, 3 runs (8 atoms, light settings): from 2.7 min (192 k-points) to 7.3 min (192 k-points, spin-polarised) on 4 vCPUs, summing to 14 min.", "VASP, MS2 single point (8 atoms, 360 k-points): 5.1 min on 16 vCPUs (AMD EPYC).", "The learned potential PET-OMat, finite-difference Hessian to precondition DFT's relaxation, 2 runs (8 atoms): 8 to 10 s each on 4 vCPUs (Intel Xeon).", "VASP, MS2 relaxation, 2 runs (8 atoms, 168 k-points): 5.3 min (3 steps) and 9.8 min (6 steps) on 16 vCPUs (AMD EPYC).", "VASP, MS2 single point with band energies (8 atoms, 360 k-points, bands at 184 k-points): 9.8 min on 16 vCPUs (AMD EPYC).", "Together these used 8.9 vCPU-hours."]}}